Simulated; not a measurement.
{"formula": "Ni3TiTe4", "space_group": "P-43m", "property": "relaxed structure and formation energy", "method": {"name": "r²SCAN", "program": "dft", "known_error": "On compounds other than oxides and halides in our tests, it missed measured formation enthalpies by 0.06 eV per atom and volumes by 1.6% on average. Its competing phases and elements may have used any of our builds. Put on one zero, their energies agreed within 0.13 meV per atom in nine of ten, but about one magnetic run in fifty ended in another state."}, "notes": ["A learned potential took the relaxation's first steps, and DFT finished it. No distortion of lower symmetry was looked for, except any that an order of spins or orbitals brings, so the crystal may be unstable against one.", "The values with spin–orbit coupling rest on a further run, with no atom moved. All the others leave it out.", "The hull is built from a list of measured and predicted phases of these elements, in the same method. Most of those were relaxed by a learned potential and then loosely by DFT, which in a few left the potential's cell as it was.", "In our tests the cohesive energies of 22 transition metals missed by 0.4 eV per atom on average, and a compound carries its elements' errors in proportion.", "The states at the Fermi level are averaged over about 0.1 eV.", "Our list of phases has no other structure of this formula, so none was compared."], "values": {"formation_energy_eV_per_atom": -0.345, "energy_above_hull_meV_per_atom": 93, "cohesive_energy_eV_per_atom": 3.81, "band_gap_eV": 0.0, "states_at_fermi_level_per_eV_per_atom": 0.79, "unenhanced_sommerfeld_coefficient_mJ_per_K2_per_mol_of_atoms": 1.87, "density_g_per_cm3": 6.52, "volume_Å3_per_atom": 23.38, "magnetic_order": "none", "formation_energy_with_spin_orbit_eV_per_atom": -0.338, "band_gap_with_spin_orbit_eV": 0.0, "states_at_fermi_level_with_spin_orbit_per_eV_per_atom": 0.81, "dimensions_of_bonding": 3, "is_polar": false, "nearest_neighbours_Å": {"Ni–Te": 2.53, "Ti–Te": 2.62}, "neighbours": {"Ni": "4 Te at 2.53 Å and 2 Ti at 2.86 Å [NiTe₄ tetrahedron, angles 106 to 116°]", "Ti": "4 Te at 2.62 Å and 6 Ni at 2.86 Å [TiTe₄ tetrahedron]", "Te": "3 Ni at 2.53 Å and 1 Ti at 2.62 Å"}, "lowest_mixture_of_other_formulas": [{"formula": "Ni2TiTe3", "space_group": "P2_1/m", "share_of_atoms": 0.75, "formation_energy_eV_per_atom": -0.52, "structure_is_from": "Alexandria"}, {"formula": "Ni3Te4", "space_group": "Fd-3m", "share_of_atoms": 0.146, "formation_energy_eV_per_atom": -0.221, "structure_is_by_analogy": true}, {"formula": "Ni3Te2", "space_group": "R32", "share_of_atoms": 0.104, "formation_energy_eV_per_atom": -0.162, "structure_is_by_analogy": true}], "energy_above_that_mixture_meV_per_atom": 93}, "structure": {"cell": {"a": 5.719}, "sites": [["Ni", "3c", 0, 0.5, 0.5], ["Ti", "1b", 0.5, 0.5, 0.5], ["Te", "4e", 0.2355, 0.2355, 0.2355]], "relaxed_in": "r²SCAN", "before_relaxation": {"source": "a calculated one from the Alexandria database", "space_group": "P-43m", "cell": {"a": 5.734}, "sites": [["Ni", "3c", 0, 0.5, 0.5], ["Ti", "1b", 0.5, 0.5, 0.5], ["Te", "4e", 0.2335, 0.2335, 0.2335]]}}, "notes_on_the_results": {"notes": ["Through its 4 Te, Ni shares edges with 2 Ti, and corners with 8 Ni (Ni–Te–Ni 106°). Through its 4 Te, Ti shares edges with 6 Ni.", "The formation energy is relative to ferromagnetic fcc Ni, ω-Ti (lower in r²SCAN than its usual form) and trigonal Te.", "The Ni₃Te₂ in the mixture lies 14 meV per atom below a measured form, which is in space group P2_1/m (COD 1533591).", "No lower state came from starting with parallel or opposed spins."]}, "run_times": {"relaxation_and_ground_state": ["The learned potential PET-OMat, first guess at the structure, which DFT may not use (8 atoms): 13 s on 4 vCPUs (Intel Xeon).", "r²SCAN single point, 10 runs (8 atoms): from 8 s (256 k-points, light settings) to 26 s (256 k-points, spin-polarised, light settings) on 4 vCPUs, summing to 2.8 min.", "r²SCAN single point, 5 runs (16 atoms, 128 k-points, spin-polarised, light settings): 17 to 41 s each on 16 vCPUs, summing to 2.4 min.", "r²SCAN relaxation (8 atoms, 256 k-points, 5 steps): 16 s on 4 vCPUs (AMD EPYC).", "r²SCAN single point with band energies (8 atoms, 256 k-points, bands at 55 k-points): 16 s on 4 vCPUs (AMD EPYC).", "r²SCAN single point with density of states (8 atoms, 5×5×5 k-mesh, 10×10×10 k-mesh for the density of states): 12 s on 4 vCPUs (AMD EPYC).", "r²SCAN+SOC single point with density of states (8 atoms, 5×5×5 k-mesh, 10×10×10 k-mesh for the density of states): 34 s on 16 vCPUs (Intel Xeon).", "Together these used 62 vCPU-minutes."]}}